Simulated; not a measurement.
{"formula": "PdAu2Te4", "space_group": "Imma", "property": "orbital make-up of the electronic states", "method": {"name": "r²SCAN+rVV10, with Löwdin's projections of the states", "program": "our DFT code", "known_error": "In our tests on 61 crystals, our DFT code and VASP agreed within 0.05 eV on a centre and 1 point on a share nine times in ten, but another choice of orbitals often changes a share by 10 to 60% of itself, and typically moves a centre by 0.1 eV, or by 0.3 for an early metal's d and 0.7 for a metal's p."}, "notes": ["Our DFT code projects the states on free atoms' orbitals, made orthogonal by Löwdin's method, and our own script averages over energy, so counts and shares are approximate.", "A shell's centre is the mean energy of the middle 80% of its filled states, over all its element's atoms, and its marks are the means around their 10% and 90% points. Its count includes its share of the bonds, so a formally empty shell has one too.", "Energies are from the Fermi level, and states are counted down to −12 eV, or −17 for Te 5s and Te 5p. A shell may have gaps between its marks, so its centre is a mean and needn't be a level. Weight in a distant band can pull a mark far out, and the centre too.", "Densities of states are of both spins, and are converged to about 5%, except beside narrow peaks and in dips. Those at the Fermi level are averaged over about 0.1 eV, so beside a steep edge they take in its tail.", "The rest of the states lies in shells that aren't named, such as most elements' outer s, or in no orbital, as between the atoms. Most metals' empty p shells aren't projected on, so their neighbours' counts and shares take in part of that weight.", "These states are calculated without spin–orbit coupling, which would split Au 5d and Te 5p."], "values": {"filled_shells": {"Pd 4d": {"electrons_per_atom": 9.1, "centre_eV": -3.96, "lower_mark_eV": -5.5, "upper_mark_eV": -2.4}, "Au 5d": {"electrons_per_atom": 9.6, "centre_eV": -4.66, "lower_mark_eV": -6.1, "upper_mark_eV": -2.9}, "Te 5s": {"electrons_per_atom": 1.9, "centre_eV": -11.68, "lower_mark_eV": -12.8, "upper_mark_eV": -6.6}, "Te 5p": {"electrons_per_atom": 4.2, "centre_eV": -3.3, "lower_mark_eV": -6.2, "upper_mark_eV": -0.6}}, "states_at_the_fermi_level_per_eV_per_atom": 0.52, "mean_states_per_eV_per_atom_in_ranges_from_the_fermi_level": {"−1.5 to 0 eV": 0.55, "−0.3 to 0 eV": 0.47, "0 to 0.3 eV": 0.49, "0 to 1.5 eV": 0.53}, "shares_at_the_fermi_level_percent": {"Te 5p": 71, "Au 5d": 10, "Pd 4d": 10, "Te 5s": 3, "the rest": 6}, "states_at_the_fermi_level_per_eV_per_atom_of_its_element": {"Pd 4d": 0.35, "Au 5d": 0.18, "Te 5s": 0.026, "Te 5p": 0.65}}, "structure": {"cell": {"a": 7.676, "b": 7.853, "c": 12.616}, "sites": [["Pd", "4a", 0, 0, 0], ["Au", "4c", 0.25, 0.25, 0.25], ["Au", "4e", 0, 0.25, 0.6507], ["Te", "8h", 0, 0.0162, 0.212], ["Te", "8i", 0.2444, 0.25, -0.0028]], "relaxed_in": "r²SCAN+rVV10", "starting_structure": "a calculated one from the Alexandria database"}, "ground_state": {"method": "r²SCAN+rVV10", "program": "our DFT code", "energy_above_hull_meV_per_atom": 108, "magnetic_order": "none"}, "notes_on_the_results": {"notes": ["Within 1.5 eV of the Fermi level the density of states, per eV and atom and averaged over about 0.1 eV, is highest (0.76) at +1.05 eV. Within 1.5 eV of the Fermi level it is lowest (0.26) at the upper end of that range."]}, "run_times": {"this_property": ["Our DFT code, r²SCAN+rVV10 single point with density of states (14 atoms, 6×6×6 k-mesh, 11×11×11 k-mesh for the density of states): 1.8 min on 16 vCPUs (Intel Xeon)."]}}